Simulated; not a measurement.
{"formula": "NaBa4Sb3O12", "space_group": "Im-3m", "property": "point defect", "of": {"defect": "Na on Sb's site"}, "method": {"name": "HSE06 supercell at one k-point, with the atoms held where r²SCAN left them after a search in PBEsol, and corrected for its size", "program": "VASP 6.6.1, with our DFT code for the band gap and the permittivities, and pydefect 0.10.1 for the correction"}, "notes": ["VASP then ran HSE06 on six of the defect's structures and on the perfect cell, with the atoms held. Those are the states that were stable in r²SCAN or might become so, and the hybrid hasn't tested any other charge. The valence-band top is the perfect cell's highest level, moved by r²SCAN's step from its k-point to the true top, and the gap of 3.6 eV is HSE06's by our DFT code. These values leave out spin–orbit coupling, which hardly changes the ground state's gap.", "The remaining notes are on the crystal's structure and ground state.", "The gap in r²SCAN is typically 20 to 30% too narrow, by our tests."], "caution": "Some of these results are doubtful; see the notes after them.", "structure": {"cell": {"a": 8.3}, "sites": [["Na", "2a", 0, 0, 0], ["Ba", "8c", 0.25, 0.25, 0.25], ["Sb", "6b", 0, 0.5, 0.5], ["O", "12d", 0.25, 0, 0.5], ["O", "12e", 0.2724, 0, 0]], "relaxed_in": "r²SCAN", "starting_structure": "a measured one from the Crystallography Open Database"}, "values": {"stable_charges": null, "transition_levels": null}, "ground_state": {"method": "r²SCAN", "program": "our DFT code", "energy_above_hull_meV_per_atom": 0, "magnetic_order": "none"}, "notes_on_the_results": {"notes": ["Charges from +2 to −4 were calculated, in a supercell of 80 atoms whose images lie 11.7 Å apart. There, at one mean-value k-point, away from Γ, VASP relaxed 29 defect structures with PBEsol, and then, with r²SCAN, the best at each charge that the defect held. A relaxation stops, often at its first step in the second functional, once it is predicted to gain under 4 meV more in the first or 8 meV in the second, and that gain is counted. One that runs out of steps may have up to 50 meV left. The size correction (after Kumagai and Oba) uses a static permittivity of 23.", "Its levels in HSE06 aren't settled, since not every run finished soundly.", "Counting from the valence-band top, the study from r²SCAN's energies, in the same gap, has (+1/−1) at 0.73 eV; (−1/−2) at 1.42 eV; (−2/−3) at 2.46 eV; (−3/−4) at 2.85 eV. Not all of that study's levels are settled.", "These further numbers aren't settled. By HSE06's own states, at +1, −1, −2 and −4, (+1/−1) lies 0.81 eV above the valence-band top, (−1/−2) lies 1.69 eV above the valence-band top and (−2/−4) lies 0.92 eV below the conduction-band bottom. The energy of so spread a hole depends on the cell. At its one k-point, the perfect crystal's highest filled level lies 0.08 eV below the valence-band top, and the hole gains up to 0.11 eV by exchange with itself."], "on_the_method": {"known_error": "This sort of defect wasn't checked systematically, but donors' levels deeper than 0.1 eV were 0.3 eV from measured ones on average, and anion vacancies' 0.5 eV."}}, "run_times": {"this_property": ["Our DFT code, r²SCAN single point (20 atoms, 32 k-points): 13 s on 4 vCPUs (Intel Xeon).", "Our DFT code, HSE06 single point (20 atoms, 32 k-points): 36 s on 16 vCPUs (Intel Xeon).", "Our DFT code, r²SCAN single point with band energies (20 atoms, 4×4×4 k-mesh, bands at 4 k-points): 13 s on 4 vCPUs (Intel Xeon).", "Our DFT code, r²SCAN DFPT Γ-point phonons, permittivity and Born charges with their ground state (20 atoms, 4×4×4 k-mesh, further k-points of its own for the field's response): 60 s on 16 vCPUs (Intel Xeon).", "pydefect, finite-size charge corrections, 33 runs: 2 to 4 s each on 4 vCPUs, summing to 84 s.", "Its runs, timed or not, include those on the perfect crystal, and the semilocal search for the defect's structures."]}}